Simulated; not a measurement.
{"formula": "RuRhPt2", "space_group": "R3m", "property": "orbital make-up of the electronic states", "method": {"name": "r²SCAN, with Löwdin's projections of the states", "program": "our DFT code", "known_error": "In our tests on 61 crystals, our DFT code and VASP agreed within 0.05 eV on a centre and 1 point on a share nine times in ten, but another choice of orbitals often changes a share by 10 to 60% of itself, and typically moves a centre by 0.1 eV, or by 0.3 for an early metal's d and 0.7 for a metal's p."}, "notes": ["Our DFT code projects the states on free atoms' orbitals, made orthogonal by Löwdin's method, and our own script averages over energy, so counts and shares are approximate.", "A shell's centre is the mean energy of the middle 80% of its filled states, over all its element's atoms, and its marks are the means around their 10% and 90% points. Its count includes its share of the bonds, so a formally empty shell has one too.", "Energies are from the Fermi level, and states are counted down to −12 eV. A shell may have gaps between its marks, so its centre is a mean and needn't be a level. Weight in a distant band can pull a mark far out, and the centre too.", "Densities of states are of both spins, and are converged to about 5%, except beside narrow peaks and in dips. Those at the Fermi level are averaged over about 0.1 eV, so beside a steep edge they take in its tail.", "The rest of the states lies in shells that aren't named, such as most elements' outer s, or in no orbital, as between the atoms. Most metals' empty p shells aren't projected on, so their neighbours' counts and shares take in part of that weight.", "These states are calculated without spin–orbit coupling, which would split Pt 5d."], "values": {"filled_shells": {"Ru 4d": {"electrons_per_atom": 7.1, "centre_eV": -3.19, "lower_mark_eV": -5.8, "upper_mark_eV": -0.6}, "Rh 4d": {"electrons_per_atom": 8.1, "centre_eV": -3.22, "lower_mark_eV": -5.6, "upper_mark_eV": -0.8}, "Pt 5d": {"electrons_per_atom": 8.9, "centre_eV": -3.72, "lower_mark_eV": -6.4, "upper_mark_eV": -1.0}}, "states_at_the_fermi_level_per_eV_per_atom": 1.15, "mean_states_per_eV_per_atom_in_ranges_from_the_fermi_level": {"−1.5 to 0 eV": 1.05, "−0.3 to 0 eV": 1.01, "0 to 0.3 eV": 1.27, "0 to 1.5 eV": 0.95}, "shares_at_the_fermi_level_percent": {"Pt 5d": 42, "Ru 4d": 28, "Rh 4d": 25, "the rest": 6}, "states_at_the_fermi_level_per_eV_per_atom_of_its_element": {"Ru 4d": 1.27, "Rh 4d": 1.12, "Pt 5d": 0.97}}, "structure": {"cell": {"a": 2.727, "c": 26.979}, "sites": [["Ru", "3a", 0, 0, 0], ["Rh", "3a", 0, 0, 0.2567], ["Pt", "3a", 0, 0, 0.5047], ["Pt", "3a", 0, 0, 0.7496]], "relaxed_in": "r²SCAN", "starting_structure": "a calculated one from the Alexandria database"}, "ground_state": {"method": "r²SCAN", "program": "our DFT code", "energy_above_hull_meV_per_atom": 25, "magnetic_order": "none"}, "notes_on_the_results": {"notes": ["Within 1.5 eV of the Fermi level the density of states, per eV and atom and averaged over about 0.1 eV, is highest (1.45) at +0.30 eV. Within 1.5 eV of the Fermi level it is lowest (0.33) at the upper end of that range."]}, "run_times": {"this_property": ["Our DFT code, r²SCAN single point with density of states (4 atoms, 15×15×15 k-mesh, 28×28×28 k-mesh for the density of states): 39 s on 16 vCPUs (AMD EPYC)."]}}